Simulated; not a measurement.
{"formula": "ZnInGaO4", "space_group": "R3m", "property": "point defect", "of": {"defect": "K on In's site"}, "method": {"name": "DD-RSH-CAM supercell at one k-point, with the atoms relaxed from where r²SCAN left them after a search in PBEsol (or, for a state with two separate holes, where PBEsol+U then moved them), and corrected for its size, with r²SCAN's changes of energy in a larger supercell of 175 atoms", "program": "VASP 6.6.1, with our DFT code for the band gap and the permittivities, and pydefect 0.10.1 for the correction", "known_error": "This sort of defect wasn't checked systematically, but donors' levels deeper than 0.1 eV were 0.4 eV from measured ones on average, and anion vacancies' 0.2 eV; those tests had no larger supercell and no relaxation in the hybrid. No level for a second hole on a separate O was checked against measurement. This method failed a later check on impurities of many sorts, though it would have passed without the cases in Ge. It missed 6 of 24 measured levels, and we allowed at most a fifth. With each missed one put at a band edge, it was off by 19% of the gap on average, and a guess of mid-gap by 28%. That leaves out 82 more, which it hadn't settled or hadn't been run for. Of the 17 in hosts other than Ge it missed 3, and was off by 14%, against that guess's 25%."}, "notes": ["Charges from 0 to −2 were calculated, in a supercell of 63 atoms whose images lie 9.9 Å apart. There, at one mean-value k-point, away from Γ, VASP relaxed 16 defect structures with PBEsol, and then, with r²SCAN, the best at each charge that the defect held. A relaxation stops, often at its first step in the second functional, once it is predicted to gain under 4 meV more in the first or 8 meV in the second, and that gain is counted. One that runs out of steps may have up to 50 meV left. The size correction (after Kumagai and Oba) uses a static permittivity of 9.4 to 13.0 by axis.", "In our tests on nine oxides of Zn, Cd or main-group metals, DD-RSH-CAM's gap was always wider than the measured one, by 0.7 eV on average. So this gap may be too wide, and levels may lie nearer one edge or both than is given.", "The remaining notes are on the crystal's structure and ground state.", "The gap of an oxide of Zn, Cd, In or tetravalent Sn in r²SCAN is often half the real one."], "structure": {"cell": {"a": 3.311, "c": 25.764}, "sites": [["Zn", "3a", 0, 0, 0], ["In", "3a", 0, 0, 0.2157], ["Ga", "3a", 0, 0, 0.4316], ["O", "3a", 0, 0, 0.0977], ["O", "3a", 0, 0, 0.3553], ["O", "3a", 0, 0, 0.5074], ["O", "3a", 0, 0, 0.9235]], "relaxed_in": "r²SCAN", "starting_structure": "a calculated one from the Materials Project"}, "values": {"host_band_gap_eV": 4.47, "stable_charges": [0, -1, -2], "further_charges_may_be_stable": true, "transition_levels": [{"charges": "0/-1", "above_valence_band_eV": 2.14, "below_conduction_band_eV": 2.33}, {"charges": "-1/-2", "above_valence_band_eV": 2.4, "below_conduction_band_eV": 2.07}], "capture_of_a_carrier": {"charge_before": 0, "captures": "electron", "zero_phonon_line_eV": 2.33, "relaxation_energy_eV": 1.13, "mean_phonon_energy_meV": 45, "huang_rhys_factor": 25.3, "classical_barrier_to_nonradiative_capture_eV": 0.32, "emission_peak_if_radiative_eV": 1.2, "emission_width_at_300_K_eV": 0.63}}, "ground_state": {"method": "r²SCAN", "program": "our DFT code", "energy_above_hull_meV_per_atom": 22, "magnetic_order": "none"}, "notes_on_the_results": {"notes": ["VASP then relaxed the perfect cell and four of the defect's structures in DD-RSH-CAM, on the same lattice. The perfect cell's atoms moved by up to 0.02 Å, which gained 0.05 eV, and the defect's structures were given the same moves beforehand. The valence-band top is the perfect cell's highest level, moved by r²SCAN's step from its k-point to the true top. The gap of 4.47 eV is DD-RSH-CAM's by our DFT code on r²SCAN's structure, plus the 0.05 eV by which relaxing widened it at the cell's k-point. DD-RSH-CAM's share of exact exchange falls from 100% at short range to 24% at long range, which is the inverse of the crystal's electronic permittivity, and is half way between at 0.3 Å.", "With r²SCAN, VASP also relaxed the states that are stable or nearly so in a larger supercell, of 175 atoms whose images lie 12.8 Å apart, and corrected them likewise. That changed their energies by −0.04 eV at −1 and −0.11 eV at −2. DD-RSH-CAM wasn't run in that cell, and its energies at those charges are given the same changes.", "At a charge of 0, DD-RSH-CAM was also run on a state with two holes on separate O atoms and parallel spins, which PBEsol and r²SCAN seldom keep. For its structure, VASP relaxed the state at a charge of −1 in PBEsol with a Hubbard U of 7 eV on O's 2p shell. It then started a second hole on the nearby O at which an electron's energy is highest. The atoms' moves as that hole settled were added to the structure that the hybrid has at −1, and the hybrid relaxed them from there. No energy here includes the U. That state takes the same change from the larger supercell as the state at a charge of −1. With its holes 4.0 Å apart, and both 2.6 Å from the defect, it lies 1.65 eV below the search's own state at a charge of 0, and so is the one that counts. The search's state has no spin, and holds both holes in an O–O bond of 1.46 Å, a peroxide. The search may have missed a peroxide on another pair of O atoms that is lower than either state. That would put the second hole's level further above the valence-band top, and could leave the charge between the two levels unstable. The separate holes were calculated on no other pair of O atoms, nor with opposed spins, so a state with two holes may lie lower than any here. Nor was a third hole started on a further O, which might add a level.", "As the Fermi level rises through the gap, the defect's charge goes from 0 to −1, then −2. (0/−1) lies 2.14 eV above the valence-band top and 2.33 eV below the conduction-band bottom. (−1/−2) lies 2.40 eV above the valence-band top and 2.07 eV below the conduction-band bottom. No positive state was found to be stable in the gap.", "Counting from the valence-band top, the study from r²SCAN's energies, in HSE06's gap of 3.0 eV, has (0/−1) not settled; (−1/−2) at 1.22 eV. That puts (−1/−2) 1.79 eV below HSE06's conduction-band bottom. That study's energy at a charge of −1 isn't plain r²SCAN's, whose self-interaction tends to spread a carrier. The trapped hole's energy is taken from its orbital, as calculated in the same structure without that carrier.", "At a charge of −2, it has 7 O at 2.50 to 3.03 Å, where In had 7 O at 2.18 to 3.02 Å. At a charge of −1, with one unpaired electron and 87% of the atoms' spin on one O, it has 6 O at 2.49 to 2.53 Å, where In had 6 O at 2.18 Å. At a charge of 0, with two unpaired electrons and 87% of the atoms' spin on two O, it has 6 O at 2.49 to 2.52 Å, where In had 6 O at 2.18 Å, and lies 0.3 Å off the site.", "The defect's own relaxation in DD-RSH-CAM gained 0.02 eV at 0, 0.09 eV at −1 and 0.02 eV at −2. With self-interaction taken out, the study in r²SCAN traps a hole 1.22 eV from the valence-band top, at a charge of −1. Methods can differ by half an eV or more on such a carrier, even on one structure.", "At a charge of 0 the defect can capture an electron from the conduction-band bottom, which frees 2.33 eV. The atoms then move, and give 1.13 eV to phonons, so the emission peaks at 1.20 eV. Of that relaxation, 0.31 eV is the correction for the cell's size, mostly for the ions' polarisation beyond it. The motion and its forces are only those within the cell. By the forces that set off that motion, the phonons' mean energy is 45 meV, and so the Huang–Rhys factor is 25. That makes the band 0.53 eV wide at half its height in the cold, and 0.63 eV at 300 K. The two states' parabolas cross 0.32 eV up, which is the classical barrier to capture without light. Any error in DD-RSH-CAM's gap passes into these energies. Stiff modes rule the phonons' mean energy, so the Huang–Rhys factor is a lower bound. This hybrid's light wasn't checked against measurement.", "No run was made at a positive charge, since the search stops where PBEsol shows no level of the defect's own for more holes, so such a state isn't ruled out.", "Except in the state with two separate holes, each charge's spin was chosen at a k-point that splits degenerate levels, and in PBEsol unless another came close there, so a higher one may be the true one. Only the nearest neighbours are listed, so longer bonds may be left out.", "The functionals r²SCAN, HSE06 and DD-RSH-CAM agree that this defect can turn negative (an acceptor level), and that it is stable at a charge of 0, −1 and −2. A level counts here however deep it is, and needn't dope the crystal. Further charges may be stable in each. The one level that can be compared is (−1/−2): r²SCAN, HSE06 and DD-RSH-CAM put it 41%, 33% and 54% of the way up their gaps, and differ by 21% of the gap. Levels that aren't settled in r²SCAN or HSE06 are left out of this comparison, and the functionals may differ more on those. These results aren't independent: each hybrid starts from r²SCAN's structures and spins (except for a state with two separate holes) and tries no other charge, and r²SCAN takes HSE06's band edges. Only DD-RSH-CAM was run on such a state, so a difference on the second hole may not be the functionals' own."]}, "run_times": {"this_property": ["Our DFT code, r²SCAN DFPT permittivity and Born charges with their ground state (7 atoms, 256 k-points, further k-points of its own for the field's response): 12 s on 16 vCPUs (AMD EPYC).", "Our DFT code, RPA@r²SCAN dielectric matrix at one q-point with its ground state (7 atoms, 16 k-points, 732 empty bands, 150 eV screening cutoff): 9 s on 4 vCPUs (AMD EPYC).", "Our DFT code, DD-RSH-CAM single point (7 atoms, 121 k-points): 15 s on 16 vCPUs (AMD EPYC).", "Our DFT code, DD-RSH-CAM's screened stand-in single point with band energies (7 atoms, 121 k-points, bands at 3 k-points): 36 s on 16 vCPUs (AMD EPYC).", "Our DFT code, r²SCAN single point (7 atoms, 121 k-points): 4 s on 4 vCPUs (AMD EPYC).", "Our DFT code, HSE06 single point with band energies (7 atoms, 121 k-points, bands at 3 k-points): 31 s on 16 vCPUs (AMD EPYC).", "Our DFT code, r²SCAN single point with band energies (7 atoms, 432 k-points, bands at 4 k-points): 5 s on 4 vCPUs (AMD EPYC).", "Our DFT code, r²SCAN DFPT Γ-point phonons, permittivity and Born charges with their ground state (7 atoms, 256 k-points, further k-points of its own for the field's response): 15 s on 16 vCPUs (AMD EPYC).", "pydefect, finite-size charge corrections, 25 runs: 2 to 5 s each on 4 vCPUs, summing to 57 s.", "Its runs, timed or not, include those on the perfect crystal, and the semilocal search for the defect's structures."]}}